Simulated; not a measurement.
{"formula": "RhPd4Pt3", "space_group": "Pmm2", "property": "magnetic ground state among collinear orders", "method": {"name": "r²SCAN", "program": "dft", "known_error": "On metals with no moment on V to Ni or in an f shell in our tests, it told rightly whether a magnet has a net moment or is an antiferromagnet in 4 of 7, gave moments to 7 of 18 that have no magnetic order, and made weak magnets' moments several times too large. Its competing phases and elements may have used any of our builds. Put on one zero, their energies agreed within 0.13 meV per atom in nine of ten, but about one magnetic run in fifty ended in another state."}, "notes": ["The moments are spins alone, and a site's is that within a sphere whose radius is about 0.4 of its atom's shortest bond.", "A label such as Pd1 counts that element's sites, in the structure's order.", "The values with spin–orbit coupling rest on a further run, with no atom moved and the spins started along c. All the others leave it out.", "The magnetic orders were compared without spin–orbit coupling, which is strong on Rh, and can change which is lowest.", "r²SCAN can give a metal moments that are too large, or that the real one lacks, and can choose the wrong order."], "caution": "Some of these results are doubtful; see the notes after them.", "values": {"magnetic_order": "ferromagnetic", "kind_of_order_is_decided_in_this_method": true, "net_moment_μB_per_formula_unit": 3.9, "magnetisation_T": 0.38, "site_moments_μB": {"Rh": 1.23, "Pd1": 0.37, "Pd2": 0.35, "Pd3": 0.36, "Pd4": 0.44, "Pt1": 0.4, "Pt2": 0.51, "Pt3": 0.4}, "spin_polarisation_at_fermi_level_percent": -32, "with_spin_orbit": {"sizes_of_spin_moments_μB": {"Rh": 1.06, "Pd": {"from": 0.22, "to": 0.35}, "Pt": {"from": 0.24, "to": 0.38}}, "net_spin_moment_μB_per_formula_unit": 2.92}, "without_it_on_the_same_k_points": {"sizes_of_spin_moments_μB": {"Rh": 1.26, "Pd": 0.39, "Pt": {"from": 0.42, "to": 0.52}}, "net_spin_moment_μB_per_formula_unit": 4.02}, "list_of_orders": [{"order": "parallel spins", "energy_meV_per_magnetic_atom": 0}, {"order": "spins opposed in none of the Rh–Rh pairs at 3.94 Å and all of the Pd4–Pt2 pairs at 8.32 Å", "energy_meV_per_magnetic_atom": 34}, {"order": "spins opposed in all of the Rh–Rh pairs at 3.94 Å (0.5 μB on Rh, no moment on Pd and no moment on Pt)", "energy_meV_per_magnetic_atom": 99}]}, "structure": {"cell": {"a": 2.749, "b": 3.949, "c": 11.026}, "sites": [["Rh", "1a", 0, 0, 0], ["Pd", "1a", 0, 0, 0.249], ["Pd", "1a", 0, 0, 0.5011], ["Pd", "1d", 0.5, 0.5, 0.6262], ["Pd", "1d", 0.5, 0.5, 0.8779], ["Pt", "1a", 0, 0, 0.753], ["Pt", "1d", 0.5, 0.5, 0.1232], ["Pt", "1d", 0.5, 0.5, 0.3751]], "relaxed_in": "r²SCAN", "starting_structure": "a calculated one from the Alexandria database"}, "ground_state": {"method": "r²SCAN", "program": "dft", "energy_above_hull_meV_per_atom": 20}, "notes_on_the_results": {"notes": ["By their coarse meshes of k-points, the list's energies can be several meV off.", "The polarisation is averaged over about 0.1 eV, and is negative since it favours the minority spin.", "This is the lowest state found from 23 collinear starts. The list's distances and energies, per Rh, are from rougher runs with fewer k-points, on the structure relaxed from parallel spins. With the two compared states relaxed and with the full k-points, the best other state lies 22 meV per Rh higher. The list leaves out the state without moments, which lies at +124."]}}